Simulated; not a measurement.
{"formula": "BaP10", "space_group": "Cmc2_1", "property": "point defect", "of": {"defect": "As on P's site", "site": ["P", "4a", 0, 0.1879, 0.5779]}, "method": {"name": "r²SCAN supercell at one k-point, searched from several starting structures in PBEsol, corrected for its size, and set against HSE06's band edges", "program": "VASP 6.6.1, with our DFT code for the band edges and the permittivity, and pydefect 0.10.1 for the correction", "known_error": "This sort of defect wasn't checked systematically, but donors' levels deeper than 0.1 eV were 0.4 eV from measured ones on average, and anion vacancies' 0.6 eV; formation energies were 0.5 eV off for Schottky and Frenkel pairs, nearly all in halides, and a like calculation of neutral oxygen vacancies was 0.8 eV off."}, "notes": ["The remaining notes are on the crystal's structure and ground state.", "The gap in r²SCAN is typically 20 to 30% too narrow, by our tests."], "caution": "Some of these results are doubtful; see the notes after them.", "values": {"host_band_gap_eV": 1.95, "stable_charges": [0], "transition_levels": [], "formation_energy_with_fermi_level_at_valence_band_top_eV": {"+1": 0.12, "0": -0.08}, "formation_energy_with_fermi_level_in_mid_gap_eV": -0.08, "growth_for_these_energies": {"favours_the_defect": "most", "chemical_potentials_from_elements_at_0_K_eV": {"As": 0.0, "P": -0.05}, "in_equilibrium_with": ["elemental As", "solid BaP₈ from the Materials Project"]}}, "structure": {"cell": {"a": 6.485, "b": 12.864, "c": 12.119}, "sites": [["Ba", "4a", 0, 0.1868, 0], ["P", "4a", 0, 0.0682, 0.4482], ["P", "4a", 0, 0.0907, 0.726], ["P", "4a", 0, 0.1879, 0.5779], ["P", "4a", 0, 0.3901, 0.4005], ["P", "4a", 0, 0.4087, 0.2234], ["P", "4a", 0, 0.4471, 0.9404], ["P", "8b", 0.2453, 0.3746, 0.8409], ["P", "8b", 0.2496, 0.0228, 0.1906]], "relaxed_in": "r²SCAN", "starting_structure": "a calculated one from the Materials Project"}, "ground_state": {"method": "r²SCAN", "program": "our DFT code", "energy_above_hull_meV_per_atom": 0, "magnetic_order": "none"}, "notes_on_the_results": {"notes": ["Charges from +2 to −2 were calculated, in a supercell of 66 atoms whose images lie 11.7 Å apart. There, at one mean-value k-point, away from Γ, VASP relaxed 17 defect structures with PBEsol, and then, with r²SCAN, the best at each charge that the defect held. A relaxation stops, often at its first step in the second functional, once it is predicted to gain under 4 meV more in the first or 8 meV in the second, and that gain is counted. One that runs out of steps may have up to 50 meV left. The size correction (after Kumagai and Oba) uses a static permittivity of 10.1 to 14.3 by axis. Of three sites it is on the one that is lowest at a charge of 0, by 0.21 and 0.35 eV in PBEsol. Its other charges were started only there, and on another site its levels may differ. Of the eight sites that P has, only three were calculated.", "Aligned by the mean electrostatic potential, HSE06's valence-band top lies 0.31 eV below r²SCAN's, and its conduction-band bottom 0.15 eV above r²SCAN's, whose gap is 1.49 eV with the supercell's settings. Unless it is said below, a deep level stays put while those edges move, so its depth changes by that edge's shift.", "The defect is neutral at every Fermi level, with no level in the gap. No positive state was found to be stable in the gap (though the crossing (+1/0) lies only 0.20 eV inside the valence band).", "At a charge of 0, it has 2 P at 2.33 Å, where P had 2 P at 2.19 Å.", "When neutral it costs about nothing, so it mixes freely with the host.", "At a charge of +1, where it isn't stable, the last carriers may be the band's own, which only so small a cell holds near the defect. An electron that might trap itself beside it wasn't sought. Only the nearest neighbours are listed, so longer bonds may be left out."]}, "run_times": {"this_property": ["Our DFT code, r²SCAN single point (22 atoms, 24 k-points): 17 s on 4 vCPUs (Intel Xeon 6975P-C).", "Our DFT code, HSE06 single point with band energies (22 atoms, 75 k-points, bands at 5 k-points): 7.6 min on 32 vCPUs (Intel Xeon).", "Our DFT code, r²SCAN single point with band energies (22 atoms, 75 k-points, bands at 4 k-points): 14 s on 4 vCPUs (AMD EPYC 9R45).", "Our DFT code, r²SCAN DFPT Γ-point phonons, permittivity and Born charges with their ground state (22 atoms, 48 k-points, further k-points of its own for the field's response): 2.4 min on 16 vCPUs (AMD EPYC).", "pydefect, finite-size charge corrections, 13 runs: 2 s each on 4 vCPUs (AMD EPYC), summing to 26 s.", "Its runs, timed or not, include those on the perfect crystal, and any on an element, but not those behind its hull of competing phases."]}}